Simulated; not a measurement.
{"material": "amorphous SiO₂/largely crystalline HfO₂ with an oxide layer of 75% Sn and 25% Nd", "family": "dipole layers between amorphous silica and largely crystalline hafnia", "design": {"dopant": "Sn", "codopant": "Nd", "share": 25}, "added_cations_1e14_per_cm2": {"Nd": 1.81, "Sn": 5.44}, "method": "Learned potentials made this structure. NEP89 quenched the two films, and PET-MAD relaxed them, and then, with every mass set to 25 u, melted the middle of the stack at 5000 K, held it at 3200 K for 4.5 ps, cooled it to 1400 K in 9 ps and then to 100 K, and relaxed it. r²SCAN in our DFT code at 500 eV (PAW, Γ point, dipole correction) then relaxed it for up to 12 steps, towards 0.12 eV/Å. Atoms tagged 0 stayed where the potentials put them, and those tagged 2 moved as one body. The undoped stacks' and crystalline oxides' values were calculated beforehand in our DFT code, with the same PAW files. A threshold shift is the vacuum step of a blank, which is the same stack with a layer of HfO₂, less this stack's. The learned potential is poor for open 4f shells, so it melted La in place of Nd, and only the DFT relaxation tells the two apart. There Nd is trivalent, with its 4f electrons held in the core, so their levels are left out of the gap.", "check_against_measurements": "This method missed its check: for six elements, differences between mean shifts were 0.32 V off, where 0.25 was allowed and predicting no change gives 0.44. That supports a large change's direction, and not its size. The other quantities are unchecked. No measured shift was compared for Nd. No measured shift was compared for Sn.", "limits": "There is no silicon channel, gate metal or fixed charge, and the layer was put at the interface by hand. The potentials have no explicit long-range electrostatics. PET-MAD's energies favour large dipoles more than r²SCAN's do, so it probably exaggerates differences between layers. The slab's free faces can set its gap. The melt's height is fixed by an assumed volume for each oxide, which the added thickness mostly repeats.", "note": "This is one small glass. Its step scatters from glass to glass by 0.6 to 1.2 V, depending on the layer, so only the mean of many is a prediction. A state's shares are as our DFT code divides it among the atoms, and another division would give other shares.", "caution": "Some of these results are doubtful; see the notes after them.", "zero_of_the_shifts": "The blank only adds HfO₂ to HfO₂, which should shift nothing, yet its vacuum step lies 0.26 ± 0.05 V from that of the stack with no layer, for an unknown cause. So the zero of these shifts is unsure by about that much, and those from the blank were mostly more negative than the measured ones. This layer's mean shift is negative from the blank and positive from the stack with no layer, so the calculation doesn't show which way it moves a threshold.", "threshold_shift_of_all_cells_V": {"mean": -0.174, "standard_error": 0.07, "cells": 122, "mean_from_the_stack_with_no_layer": 0.072}, "r2SCAN": {"vacuum_step_hafnia_less_silica_eV": -0.405, "slab_gap_eV": 2.55, "highest_filled_state_shares": {"Si": 0.0, "O": 0.95, "Hf": 0.05, "Nd": 0.0, "Sn": 0.0}, "lowest_empty_state_shares": {"Si": 0.02, "O": 0.6, "Hf": 0.06, "Nd": 0.01, "Sn": 0.31}, "threshold_shift_V": -0.447, "largest_force_left_eV_per_angstrom": 0.085, "dopants": {"Nd": {"effective_coordination_number": 5.12, "oxygen_bond_angstrom": 2.397, "share_of_its_oxygens_on_Si": 0.2, "share_of_its_oxygens_on_Hf": 0.5}, "Sn": {"effective_coordination_number": 4.98, "oxygen_bond_angstrom": 2.027, "share_of_its_oxygens_on_Si": 0.32, "share_of_its_oxygens_on_Hf": 0.52}}, "Si_O_Si_bridges": 43, "oxygens_on_one_Si": 10, "O_O_bonds": 0}, "structure_from_the_learned_potentials": {"cell_angstrom": [10.5, 10.5, 29.0], "elements": "Si O Si O O O O O O Si O O O O Si Si O Si O Si O O O O Si O Si Si O O Si O O Si Si Si O O O Si O Si O O O Si Si Si Si O O O O O O O O O O O Si Si O O Si O O Si O O O O O O O Hf Hf O O Hf O O O Hf O O Hf O Hf O O Hf O Hf O O Hf Hf O O Hf O O Hf O O O O Hf Hf Hf O O O O O Hf O Hf O O O O O O O O Hf Hf O O O Hf Hf Hf O O O O O O Hf Hf O Nd O O O O O O O Sn O O O O Sn O Sn O Nd Sn O O Sn Sn", "tags": "00010100001101010001111001111001111101100101001000011001000111011110001111212111112121212121211111221211212122221112212222211211122122121222122211111111111111111111111", "positions_angstrom": [[9.522, 5.212, 6.234], [1.116, 10.161, 7.444], [8.882, 2.516, 6.227], [8.343, 1.481, 15.891], [2.77, 6.05, 5.401], [8.234, 2.866, 12.171], [8.828, 3.955, 5.45], [6.67, 3.954, 8.8], [2.35, 8.626, 5.519], [1.227, 9.735, 5.855], [0.878, 2.302, 15.771], [0.766, 5.082, 15.349], [7.623, 1.512, 5.96], [4.161, 8.339, 9.814], [9.323, 7.994, 6.173], [3.42, 4.47, 8.957], [2.025, 3.406, 5.139], [4.542, 7.228, 8.684], [2.175, 1.933, 7.19], [2.909, 1.695, 13.032], [8.398, 1.106, 10.382], [0.971, 1.899, 9.461], [2.698, 2.363, 11.55], [5.944, 7.46, 7.866], [6.15, 8.318, 6.486], [4.328, 0.922, 13.21], [9.282, 3.948, 11.588], [10.453, 8.195, 9.159], [2.731, 0.043, 9.258], [8.635, 5.38, 7.601], [1.447, 2.0, 5.732], [7.729, 9.119, 10.325], [6.081, 2.198, 10.719], [8.594, 8.116, 11.315], [8.228, 5.346, 14.046], [1.527, 2.939, 10.586], [1.71, 0.561, 5.011], [4.229, 3.107, 9.2], [7.506, 7.147, 11.982], [3.375, 7.465, 5.97], [9.518, 6.581, 5.391], [7.382, 1.67, 11.517], [7.717, 8.217, 6.066], [4.356, 5.747, 9.309], [3.365, 7.484, 7.595], [2.111, 4.739, 6.115], [2.7, 9.075, 9.996], [8.258, 4.146, 8.576], [6.875, 0.624, 7.126], [3.033, 4.495, 7.41], [9.944, 7.774, 7.68], [6.913, 0.704, 12.701], [0.335, 3.444, 11.578], [5.924, 9.937, 6.578], [8.842, 2.826, 7.825], [10.077, 9.768, 9.484], [4.935, 7.755, 5.514], [0.576, 4.932, 6.613], [10.242, 9.147, 5.485], [1.538, 8.086, 9.373], [8.535, 10.262, 9.514], [5.761, 2.677, 9.213], [5.98, 1.523, 8.118], [9.639, 7.339, 10.293], [5.631, 10.474, 13.402], [8.914, 4.342, 10.059], [5.653, 7.455, 15.055], [1.67, 0.915, 8.342], [10.326, 1.927, 5.855], [8.086, 10.448, 7.971], [2.116, 4.323, 9.926], [1.644, 0.746, 13.32], [2.929, 2.937, 14.098], [6.543, 4.936, 18.661], [1.418, 4.661, 23.984], [6.494, 1.443, 16.533], [8.423, 6.106, 22.454], [10.427, 5.138, 17.807], [8.339, 6.147, 20.364], [9.668, 8.593, 18.274], [9.864, 2.392, 17.812], [1.026, 3.685, 19.931], [6.666, 2.271, 21.978], [10.074, 2.068, 19.781], [1.411, 2.218, 23.921], [6.623, 5.322, 13.814], [3.167, 3.514, 23.56], [1.734, 6.067, 20.408], [6.668, 3.52, 23.564], [1.36, 1.063, 20.284], [4.921, 9.912, 23.98], [3.45, 7.722, 19.883], [10.165, 7.513, 21.963], [3.104, 0.747, 19.384], [8.382, 0.824, 20.293], [10.492, 7.271, 19.285], [6.615, 3.377, 19.836], [2.921, 4.504, 19.682], [6.671, 10.24, 22.167], [8.424, 9.918, 23.978], [6.663, 10.317, 19.594], [3.171, 4.984, 22.169], [4.942, 0.681, 20.294], [6.626, 6.912, 19.571], [10.167, 10.24, 22.157], [4.797, 6.132, 20.354], [3.166, 2.263, 21.973], [4.122, 6.227, 12.681], [4.921, 0.855, 22.458], [10.171, 8.767, 23.547], [1.419, 0.852, 22.446], [10.16, 2.267, 21.967], [7.908, 8.693, 19.268], [3.151, 1.339, 17.493], [3.36, 5.34, 15.627], [8.419, 2.225, 23.93], [4.921, 6.103, 22.457], [0.626, 7.651, 16.752], [3.172, 8.766, 23.551], [6.681, 7.519, 21.972], [3.174, 7.512, 21.968], [3.173, 10.236, 22.16], [4.915, 4.664, 23.989], [4.538, 3.393, 19.827], [3.16, 6.414, 18.33], [1.42, 7.47, 23.916], [2.748, 9.376, 19.139], [10.187, 5.361, 19.829], [2.998, 2.825, 16.203], [8.43, 7.475, 23.929], [6.67, 4.991, 22.175], [10.483, 9.903, 14.832], [8.419, 0.859, 22.452], [1.42, 6.098, 22.45], [10.032, 3.818, 16.37], [4.914, 2.221, 23.934], [1.102, 7.649, 13.766], [4.926, 7.471, 23.927], [8.42, 4.669, 23.985], [10.17, 4.985, 22.164], [8.568, 6.84, 14.588], [6.676, 8.768, 23.556], [10.166, 3.515, 23.556], [1.422, 9.912, 23.971], [5.656, 5.316, 16.294], [6.703, 1.902, 18.504], [6.39, 7.195, 17.556], [9.245, 5.056, 12.782], [6.267, 10.168, 17.551], [2.478, 4.042, 17.696], [5.11, 2.85, 16.108], [5.331, 8.58, 19.773], [10.173, 0.78, 16.33], [8.636, 8.74, 16.43], [8.409, 4.34, 15.333], [8.761, 3.632, 19.97], [5.404, 9.037, 12.783], [10.089, 7.931, 15.08], [9.525, 8.967, 12.383], [5.81, 7.107, 13.043], [2.345, 9.228, 11.552], [2.329, 5.356, 13.43], [6.621, 8.68, 16.238], [6.023, 10.408, 15.034], [10.47, 10.375, 18.057], [0.926, 9.476, 12.888], [1.795, 5.947, 16.912]]}, "structure_after_r2SCAN": {"cell_angstrom": [10.5, 10.5, 29.0], "elements": "Si O Si O O O O O O Si O O O O Si Si O Si O Si O O O O Si O Si Si O O Si O O Si Si Si O O O Si O Si O O O Si Si Si Si O O O O O O O O O O O Si Si O O Si O O Si O O O O O O O Hf Hf O O Hf O O O Hf O O Hf O Hf O O Hf O Hf O O Hf Hf O O Hf O O Hf O O O O Hf Hf Hf O O O O O Hf O Hf O O O O O O O O Hf Hf O O O Hf Hf Hf O O O O O O Hf Hf O Nd O O O O O O O Sn O O O O Sn O Sn O Nd Sn O O Sn Sn", "tags": "00010100001101010001111001111001111101100101001000011001000111011110001111212111112121212121211111221211212122221112212222211211122122121222122211111111111111111111111", "positions_angstrom": [[9.522, 5.212, 6.234], [1.116, 10.161, 7.444], [8.882, 2.516, 6.227], [8.235, 1.336, 15.691], [2.77, 6.05, 5.401], [8.259, 2.803, 12.175], [8.828, 3.955, 5.45], [6.67, 3.954, 8.8], [2.35, 8.626, 5.519], [1.227, 9.735, 5.855], [0.808, 2.175, 15.584], [0.663, 5.006, 15.148], [7.623, 1.512, 5.96], [4.163, 8.349, 9.797], [9.323, 7.994, 6.173], [3.419, 4.472, 8.956], [2.025, 3.406, 5.139], [4.542, 7.228, 8.684], [2.175, 1.933, 7.19], [2.85, 1.626, 12.907], [8.387, 1.081, 10.37], [0.923, 1.9, 9.42], [2.69, 2.298, 11.426], [5.944, 7.46, 7.866], [6.15, 8.318, 6.486], [4.248, 0.823, 13.093], [9.276, 3.904, 11.575], [10.452, 8.183, 9.162], [2.722, 0.043, 9.261], [8.635, 5.38, 7.601], [1.447, 2.0, 5.732], [7.717, 9.081, 10.27], [6.085, 2.212, 10.71], [8.544, 8.062, 11.272], [8.12, 5.29, 13.948], [1.504, 2.932, 10.537], [1.71, 0.561, 5.011], [4.227, 3.109, 9.186], [7.437, 7.082, 11.88], [3.375, 7.465, 5.97], [9.518, 6.581, 5.391], [7.368, 1.641, 11.502], [7.717, 8.217, 6.066], [4.358, 5.746, 9.299], [3.365, 7.484, 7.595], [2.111, 4.739, 6.115], [2.694, 9.063, 9.984], [8.258, 4.146, 8.576], [6.875, 0.624, 7.126], [3.033, 4.495, 7.41], [9.944, 7.774, 7.68], [6.854, 0.645, 12.632], [0.344, 3.434, 11.57], [5.924, 9.937, 6.578], [8.842, 2.826, 7.825], [10.082, 9.756, 9.491], [4.935, 7.755, 5.514], [0.576, 4.932, 6.613], [10.242, 9.147, 5.485], [1.54, 8.069, 9.352], [8.536, 10.241, 9.508], [5.758, 2.682, 9.208], [5.98, 1.523, 8.118], [9.635, 7.31, 10.275], [5.56, 10.379, 13.271], [8.92, 4.309, 10.051], [5.541, 7.358, 14.888], [1.67, 0.915, 8.342], [10.326, 1.927, 5.855], [8.086, 10.448, 7.971], [2.093, 4.32, 9.893], [1.551, 0.712, 13.175], [2.872, 2.878, 13.952], [6.409, 4.732, 18.387], [1.3, 4.418, 23.75], [6.395, 1.304, 16.369], [8.305, 5.863, 22.22], [10.385, 4.974, 17.598], [8.204, 5.896, 20.127], [9.581, 8.48, 18.136], [9.752, 2.293, 17.591], [0.934, 3.458, 19.704], [6.548, 2.027, 21.744], [9.976, 1.823, 19.55], [1.293, 1.974, 23.688], [6.525, 5.24, 13.677], [3.048, 3.27, 23.327], [1.619, 5.859, 20.161], [6.55, 3.277, 23.331], [1.249, 0.817, 20.073], [4.803, 9.668, 23.747], [3.347, 7.511, 19.667], [10.047, 7.27, 21.729], [2.989, 0.514, 19.185], [8.297, 0.584, 20.073], [10.307, 7.075, 19.092], [6.529, 3.216, 19.623], [2.828, 4.28, 19.496], [6.553, 9.997, 21.934], [8.306, 9.675, 23.745], [6.555, 10.115, 19.408], [3.053, 4.741, 21.935], [4.813, 0.446, 20.07], [6.527, 6.707, 19.34], [10.049, 9.996, 21.923], [4.689, 5.902, 20.127], [3.048, 2.02, 21.739], [4.039, 6.147, 12.454], [4.803, 0.611, 22.225], [10.053, 8.524, 23.313], [1.3, 0.608, 22.212], [10.042, 2.024, 21.733], [7.8, 8.493, 19.078], [3.064, 1.116, 17.289], [3.279, 5.325, 15.421], [8.301, 1.982, 23.696], [4.803, 5.859, 22.224], [0.56, 7.514, 16.616], [3.054, 8.522, 23.317], [6.563, 7.275, 21.738], [3.056, 7.268, 21.734], [3.055, 9.993, 21.926], [4.797, 4.42, 23.755], [4.435, 3.17, 19.611], [3.111, 6.239, 18.104], [1.302, 7.227, 23.682], [2.629, 9.154, 18.909], [10.078, 5.147, 19.611], [2.934, 2.623, 16.057], [8.312, 7.231, 23.695], [6.552, 4.747, 21.941], [10.501, 9.774, 14.765], [8.301, 0.615, 22.218], [1.302, 5.854, 22.216], [9.956, 3.697, 16.148], [4.796, 1.977, 23.701], [1.043, 7.532, 13.633], [4.808, 7.228, 23.693], [8.302, 4.425, 23.752], [10.052, 4.741, 21.931], [8.448, 6.781, 14.498], [6.558, 8.525, 23.323], [10.048, 3.271, 23.323], [1.304, 9.668, 23.738], [5.545, 5.202, 16.084], [6.616, 1.71, 18.335], [6.375, 7.005, 17.318], [9.191, 5.041, 12.722], [6.169, 9.999, 17.37], [2.414, 3.882, 17.472], [5.039, 2.747, 15.968], [5.224, 8.358, 19.54], [10.066, 0.684, 16.185], [8.576, 8.658, 16.284], [8.282, 4.257, 15.209], [8.654, 3.403, 19.752], [5.371, 8.962, 12.599], [10.031, 7.802, 14.96], [9.458, 8.915, 12.352], [5.697, 7.021, 12.889], [2.324, 9.189, 11.534], [2.261, 5.287, 13.344], [6.567, 8.532, 16.065], [5.927, 10.27, 14.892], [10.338, 10.325, 17.954], [0.874, 9.402, 12.837], [1.718, 5.808, 16.733]]}, "notes_on_the_results": {"known_limit": "Where our DFT code holds a lanthanide's 4f shell in the core, it uses pslibrary's PAW files with an added f projector. That projector was set by agreement with VASP, so a repeat in VASP isn't wholly independent. "}, "run_times": ["melt and quench of 2 cells with the learned potential PET-MAD, 64 runs (167 atoms): 2,183 to 5,127 s each on 4 vCPUs (AMD EPYC, Intel Xeon).", "r²SCAN relaxation in our DFT code, 128 runs (167 atoms): 126 to 1,354 s each on 16 vCPUs (AMD EPYC, Intel Xeon).", "HSE06 single point in our DFT code, 3 runs (167 atoms): 932 to 1,155 s each on 16 vCPUs (Intel Xeon)."]}